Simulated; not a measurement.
{"formula": "ZnV2O6", "space_group": "Pbcn", "property": "lattice thermal conductivity", "of": {"temperature_K": 600}, "method": {"name": "the phonons' Boltzmann equation with three-phonon, four-phonon and isotope scattering, and wave-like tunnelling between branches, on forces from r²SCAN", "program": "The DFT code, phono3py 4.13 and FourPhonon 1.3, with our own scripts for the force constants", "known_error": "In our test of r²SCAN near 300 K on 7 crystals with such strongly damped phonons, it was typically a factor of 1.4 from the measured value, and mostly too low."}, "notes": ["The crystal is taken as perfectly ordered, and any mixing of its elements on one kind of site, as in a solid solution, would usually lower the conductivity, and greatly if their masses differ widely.", "The conductivity is a mean over directions, for the perfect lattice as it is at 0 K, whether or not that survives to this temperature.", "The force constants were fitted to the forces in 40 randomly displaced supercells, with Born charges found by perturbation theory with r²SCAN.", "The strongest bonds set the cubic forces' share, which says little of a loosely held atom.", "The carriers' medians are weighted by the heat that each mode carries, and that of the free path needn't be the product of the other two. These medians follow whichever modes still carry the heat, so more scattering can raise them.", "Branches are counted from the lowest at each wavevector.", "The phonons' mesh has 147 wavevectors, and a listed mode's share of the heat is that of all its equivalent wavevectors together. The modes nearest Γ also stand for the longer waves that the mesh misses, so their shares, and those of the lowest frequencies, depend on the mesh.", "Tunnelling between branches is in the conductivity, and is left out of the shares of the heat and of the medians.", "The grains' walls are taken to scatter every phonon. The values by axis within one grain have the bulk crystal's tunnelling.", "An element's sites are numbered in the order in which the structure lists them.", "Wavevectors q are in the reciprocal axes of the conventional cell.", "The remaining notes are on the crystal's structure and ground state.", "In our tests on thirteen oxides of pentavalent V, the gap in r²SCAN was from 13% narrower than the measured one to 30% wider, and more often wider."], "caution": "Some of these results are doubtful; see the notes after them.", "structure": {"cell": {"a": 13.515, "b": 5.589, "c": 4.778}, "sites": [["Zn", "4c", 0, 0.188, 0.25], ["V", "8d", 0.1627, 0.3158, 0.7464], ["O", "8d", 0.0837, 0.1247, 0.5988], ["O", "8d", 0.0984, 0.3997, 0.0516], ["O", "8d", 0.2467, 0.3644, 0.4046]], "relaxed_in": "r²SCAN", "starting_structure": "a calculated one from the Materials Cloud three-dimensional crystals database, as copied in the data set Massive Atomic Diversity"}, "values": {"conductivity_W_per_m_K": 2.2, "conductivity_by_axis_W_per_m_K": {"a": 1.9, "b": 1.6, "c": 2.9}, "isotopically_pure_conductivity_W_per_m_K": 2.2, "conductivity_in_100_nm_grains_W_per_m_K": 2.1, "conductivity_by_axis_within_one_100_nm_grain_W_per_m_K": {"a": 1.8, "b": 1.6, "c": 2.8}, "frequency_below_which_heat_is_carried_in_100_nm_grains_cm-1": {"50%": 81, "90%": 418}, "percent_of_heat_by_the_lowest_three_branches_in_100_nm_grains": 47, "lattice_thermal_diffusivity_mm2_per_s": 0.58, "isochoric_heat_capacity_MJ_per_m3_K": 3.76, "heat_carriers": {"median_free_path_nm": 5.2, "median_speed_km_per_s": 3.3, "median_lifetime_ps": 1.4, "percent_of_heat_capacity_that_carries_half_the_heat": 0.66}, "frequency_below_which_heat_is_carried_cm-1": {"50%": 75, "90%": 389}, "percent_of_heat_by_frequency_cm-1": {"0 to 100": 64, "100 to 200": 15, "200 to 300": 7, "300 to 400": 5, "400 to 500": 2, "500 to 600": 1, "600 to 700": 2, "over 700": 4}, "percent_of_heat_by_branch": {"1": 18, "2": 21, "3": 10, "4": 9, "5": 6, "6": 1, "7 to 108": 34}, "modes_that_carry_the_most_heat": [{"branch": 4, "at": "q = (1/3, 0, 0)", "equivalent_wavevectors": 2, "frequency_cm-1": 60, "speed_km_per_s": 6.9, "lifetime_ps": 4.4, "percent_of_heat": 5.1}, {"branch": 1, "at": "q = (1/3, 1/7, 0)", "equivalent_wavevectors": 4, "frequency_cm-1": 43, "speed_km_per_s": 3.5, "lifetime_ps": 8.7, "percent_of_heat": 4.4}, {"branch": 2, "at": "q = (1/3, 0, 1/7)", "equivalent_wavevectors": 4, "frequency_cm-1": 49, "speed_km_per_s": 3.6, "lifetime_ps": 6.5, "percent_of_heat": 4.0}, {"branch": 3, "at": "q = (0, 0, 1/7)", "equivalent_wavevectors": 2, "frequency_cm-1": 75, "speed_km_per_s": 7.0, "lifetime_ps": 2.7, "percent_of_heat": 4.0}, {"branch": 2, "at": "q = (1/3, 1/7, 1/7)", "equivalent_wavevectors": 8, "frequency_cm-1": 58, "speed_km_per_s": 3.4, "lifetime_ps": 4.1, "percent_of_heat": 3.6}, {"branch": 3, "at": "q = (0, 1/7, 0)", "equivalent_wavevectors": 2, "frequency_cm-1": 55, "speed_km_per_s": 6.2, "lifetime_ps": 2.8, "percent_of_heat": 2.5}, {"branch": 5, "at": "q = (1/3, 0, 1/7)", "equivalent_wavevectors": 4, "frequency_cm-1": 97, "speed_km_per_s": 6.6, "lifetime_ps": 1.2, "percent_of_heat": 2.5}, {"branch": 1, "at": "q = (0, 0, 1/7)", "equivalent_wavevectors": 2, "frequency_cm-1": 38, "speed_km_per_s": 3.9, "lifetime_ps": 5.1, "percent_of_heat": 2.2}], "heat_capacity_weighted_anharmonic_linewidth_percent_of_frequency": 6.3, "cubic_forces_at_classical_thermal_displacements_percent_of_harmonic": 21, "four_phonon_percent_of_heat_carrying_phonons_scattering": 14, "tunnelling_percent_of_conductivity": 47}, "ground_state": {"method": "r²SCAN", "program": "dft", "energy_above_hull_meV_per_atom": 10, "magnetic_order": "none"}, "notes_on_the_results": {"notes": ["The conductivity would be 9% higher without four-phonon scattering, and unchanged in the relaxation-time approximation.", "Our own correction for the longest sound waves, which phono3py's mesh samples poorly, gives 9% of the conductivity.", "Tunnelling isn't calculated again for the mean values without four-phonon scattering, with one isotope of each element and in grains, but is held at 1.0 W/(m K).", "By the fitted force constants, the lowest optical mode at Γ is 68 cm⁻¹, moving the atoms mostly along b, with 53% of its kinetic energy on V and 42% on O (19% on O3 and 11% on O2); and the lowest mode of the waves that double the cell, at q = (1/2, 0, 0), is 33 cm⁻¹, moving the atoms mostly along b, with 38% of its kinetic energy on V, 36% on O (12% on O1 and 12% on O2) and 25% on Zn. Under 40 cm⁻¹ the fit can be off by tens of cm⁻¹, and can hide a weak instability.", "At 600 K its phonons are strongly damped. Heat then also shifts their frequencies, which is left out, and can change the value by a third or more.", "A separate calculation of its harmonic spectrum, by frozen waves, found no imaginary mode at its own wavevectors.", "The remaining notes are on the crystal's structure and ground state.", "Another structure of this formula, one from the Materials Project in space group C2/m, lies 6 meV per atom below the crystal."]}, "run_times": {"this_property": ["Drawing of randomly displaced supercells: 4 s on 4 vCPUs (AMD EPYC).", "r²SCAN single point, 44 runs: from 11 s (108 atoms, 3 k-points) to 86 s (180 atoms, 2×2×2 k-mesh) on 16 vCPUs (AMD EPYC), summing to 21 min.", "r²SCAN DFPT permittivity and Born charges with their ground state (36 atoms, 40 k-points, further k-points of its own for the field's response): 31 s on 16 vCPUs (AMD EPYC).", "phono3py and FourPhonon, phonon Boltzmann transport with three-phonon scattering and randomly sampled four-phonon processes, after a fit of force constants to given forces (36 atoms, 147 three-phonon q-points): 12 min on 16 vCPUs (Intel Xeon).", "Together these used 8.7 vCPU-hours."]}}